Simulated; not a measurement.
{"formula": "MnFeSe4", "space_group": "C2/m", "property": "band gap", "method": {"name": "HSE06, without phonons or spin–orbit coupling", "program": "dft", "known_error": "In our tests HSE06 left no gap in two magnets that are measured to have one of about 1 eV or more."}, "notes": ["The calculation keeps the crystal's symmetry, so it could miss a gap that needs orbitals or charges to order, or atoms to pair.", "The remaining notes are on the crystal's structure and ground state.", "Without a U, r²SCAN+rVV10 can turn an insulating sulfide or selenide with moments into a metal, as r²SCAN did GaV₄S₈ in our tests, though most such metals had no gap in HSE06 either.", "r²SCAN+rVV10 can give a metal moments that are too large, or that the real one lacks, and can choose the wrong order."], "caution": "The crystal's structure or ground state is in some doubt; see the notes after the results.", "values": {"band_gap_eV": 0.0}, "structure": {"cell": {"a": 12.692, "b": 3.556, "c": 6.086, "beta": 118.28}, "sites": [["Mn", "2a", 0, 0, 0], ["Fe", "2d", 0, 0.5, 0.5], ["Se", "4i", 0.1213, 0, 0.46], ["Se", "4i", 0.3767, 0, 0.0486]], "relaxed_in": "r²SCAN+rVV10", "starting_structure": "a calculated one from the Alexandria database"}, "ground_state": {"method": "r²SCAN+rVV10", "program": "dft", "energy_above_hull_meV_per_atom": 58, "band_gap_eV": 0.0, "magnetic_order": "ferrimagnetic", "kind_of_order_is_decided_in_this_method": false}, "notes_on_the_results": {"notes": ["Neither spin has a gap at the Fermi level in HSE06.", "The remaining notes are on the crystal's structure and ground state.", "The magnetic order is undecided, since the lowest states are too close to rank with confidence.", "In its magnetic order, a distortion shifts atoms by up to 0.02 Å, which is averaged out in the structure that is given."]}, "run_times": {"this_property": ["HSE06 single point with band energies, 2 runs (12 atoms, 4×4×4 k-mesh, bands at 7 k-points, spin-polarised): 2.5 to 5.0 min each on 16 vCPUs.", "PBEsol+U single point, 6 runs (12 atoms, 12 k-points, spin-polarised): 17 to 64 s each on 4 vCPUs (Intel Xeon), summing to 2.9 min.", "PBEsol+U search for the lowest filling of the orbitals (12 atoms, 12 k-points, spin-polarised, light settings): 9.5 min on 4 vCPUs (Intel Xeon).", "Together these used 2.8 vCPU-hours."]}}